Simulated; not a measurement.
{"formula": "BaPt3Cu2", "space_group": "P6/mmm", "property": "phonon-limited electrical resistivity", "method": {"name": "Harmonic phonons and their coupling to the electrons by linear response in PBEsol, with spin–orbit coupling, and then the Boltzmann equation, whose result our own script scales to the converged plasma energy", "program": "dft", "known_error": "In our tests on 16 heavy metals it gave 0.6 to 1.3 times the measured resistivities, and typically 0.85 times."}, "notes": ["The mesh of phonons stands for a supercell 12 Å wide. The electrons' smearing of 0.4 eV, with which the phonons were calculated, can hide a weak charge-density wave. For the sums over the Fermi surface, the phonons and their coupling were interpolated onto a much denser mesh.", "The resistivity that is given without an axis is the inverse of the conductivity's mean over directions, the mean free path is a mean too, and the plasma energy a root mean square.", "The wire is a square one along the best of three directions at right angles, whose walls scatter every electron diffusely. Wires in other directions may differ: in our two tests on cubic metals, they gave up to 7% more in NiAl, and about twice as much in ReO₃.", "In our tests on 19 superconductors, which were without spin–orbit coupling, λ in PBEsol missed the value inferred from experiment by a factor of 1.4 on average.", "It's in PBEsol since we don't run r²SCAN's linear response with spin–orbit coupling."], "caution": "Some of these results are doubtful; see the notes after them.", "values": {"resistivity_300K_microohm_cm": 32, "resistivity_by_axis_300K_microohm_cm": {"a": 34, "c": 28}, "resistivity_rise_300K_percent_per_K": 0.35, "resistivity_77K_microohm_cm": 6.3, "resistivity_of_8nm_wire_along_best_of_three_axes_300K_microohm_cm": 59, "current_weighted_mean_free_path_300K_nm": 9.1, "drude_lifetime_300K_fs": 18, "electronic_thermal_conductivity_by_wiedemann_franz_300K_W_per_m_K": 23, "plasma_energy_eV": 3.0, "plasma_energy_by_axis_eV": {"a": 2.9, "c": 3.0}, "root_mean_square_fermi_speed_1e6_m_per_s": 0.36, "states_of_both_spins_at_fermi_level_per_eV_per_atom": 0.47, "electron_phonon_coupling_lambda": 0.24, "transport_electron_phonon_coupling": 0.26, "phonon_energy_below_which_half_of_the_transport_coupling_lies_meV": 11, "phonon_energy_below_which_half_of_the_resistivity_at_77K_lies_meV": 10}, "structure": {"cell": {"a": 5.518, "c": 4.102}, "sites": [["Ba", "1a", 0, 0, 0], ["Pt", "3g", 0.5, 0, 0.5], ["Cu", "2c", "1/3", "2/3", 0]], "relaxed_in": "r²SCAN", "starting_structure": "a calculated one from the Alexandria database"}, "ground_state": {"method": "r²SCAN", "program": "dft", "energy_above_hull_meV_per_atom": 0, "magnetic_order": "none"}, "notes_on_the_results": {"notes": ["A separate calculation in r²SCAN, without spin–orbit coupling, gave 19 μΩ cm at 300 K, so either value may be well off.", "The values aren't for the structure given, but for the one to which it relaxes again in PBEsol without spin–orbit coupling, where its volume is 2.4% smaller.", "In μΩ cm, the resistivity is 1207 times the transport coupling, λ_tr, over the square of the plasma energy in eV, times 0.98 for how fully 300 K excites the phonons, and times 0.91 for the rest: the current favours the states that scatter least, and the bands change within kT of the Fermi level. The rise with temperature and the value at 77 K are by Ziman's formula, which at 77 K lay 10 to 80% above the full Boltzmann equation in our tests.", "The mean free path isn't scaled to the converged plasma energy, and its convergence with the mesh for the Fermi surface wasn't checked. With an eighth of the points on the mesh for the Fermi surface, the resistivity comes out within 1%, and the wire's differs by 1%. The density of states on the mesh for the Fermi surface is 4% below the converged one, so λ is probably about as much too low. The figure that is given for the states at the Fermi level is the converged one, and not the mesh's. The phonons' own mesh wasn't refined. The phonons were calculated directly at none of the wavevectors that would double the primitive cell, so an instability there could be missed."]}, "run_times": {"this_property": ["PBEsol single point, 2 runs (6 atoms): 5 s (96 k-points) and 13 s (972 k-points) on 4 vCPUs (Intel Xeon).", "PBEsol relaxation (6 atoms, 441 k-points, 5 steps): 11 s on 4 vCPUs (Intel Xeon).", "PBEsol+SOC DFPT electron–phonon coupling with its ground state, Boltzmann resistivity and Eliashberg equations (6 atoms, 9×9×9 k-mesh, 3×3×3 q-mesh, 20×20×20 fine k- and q-mesh): 25 min on 60 vCPUs (Intel Xeon).", "Together these used 25 vCPU-hours."]}}